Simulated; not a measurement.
{"formula": "Sc3RuPt2Ga3", "space_group": "P-62m", "property": "Bader charges", "method": {"name": "r²SCAN, with Bader's analysis of the density", "program": "our DFT code", "known_error": "In our tests on over 100 crystals, our DFT code's and VASP's mean charges of an element differed by 0.01 e in the median, and by about 0.3 e at most, in perchlorates, where our DFT code's match a calculation with all the electrons."}, "notes": ["A Bader charge is not an oxidation state: in a salt it's usually smaller, and in an alloy it also counts how the atoms share the space.", "Our own script averages the atoms' charges, and gives any maximum of the density on a bond between two like atoms of a non-metal or metalloid to those atoms.", "Electrons between the atoms, as in an electride, count as an atom's unless the density has a maximum there.", "The values leave out spin–orbit coupling."], "values": {"mean_charges_e": {"Sc": 1.62, "Ru": -1.14, "Pt": -1.79, "Ga": -0.04}, "mean_basin_volumes_Å3": {"Sc": 10.5, "Ru": 20.8, "Pt": 25.3, "Ga": 16.4}}, "structure": {"cell": {"a": 7.319, "c": 3.274}, "sites": [["Sc", "3f", 0.388, 0, 0], ["Ru", "1a", 0, 0, 0], ["Pt", "2d", "1/3", "2/3", 0.5], ["Ga", "3g", 0.7254, 0, 0.5]], "relaxed_in": "r²SCAN", "starting_structure": "a calculated one from the Open Quantum Materials Database"}, "ground_state": {"method": "r²SCAN", "program": "our DFT code", "energy_above_hull_meV_per_atom": 0, "magnetic_order": "none"}, "run_times": {"this_property": ["Our DFT code, r²SCAN single point with Bader charges (9 atoms, 735 k-points): 34 s on 4 vCPUs (AMD EPYC)."]}}